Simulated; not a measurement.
{"formula": "LaCoGe3", "space_group": "I4mm", "property": "relaxed structure and formation energy", "method": {"name": "r²SCAN", "program": "dft", "known_error": "On alloys and other crystals with few anions or none in our tests, it missed measured formation enthalpies by 0.05 eV per atom and volumes by 1.5% on average."}, "notes": ["A learned potential took the relaxation's first steps, and DFT finished it. No distortion of lower symmetry was looked for, except any that an order of spins or orbitals brings, so the crystal may be unstable against one.", "The hull is built from a list of measured and predicted phases of these elements, in the same method. Most of those were relaxed by a learned potential and then loosely by DFT, which in a few left the potential's cell as it was.", "In our tests the cohesive energies of 22 transition metals missed by 0.4 eV per atom on average, and a compound carries its elements' errors in proportion.", "The states at the Fermi level are averaged over about 0.1 eV.", "A label such as Ge1 counts that element's sites, in the structure's order.", "The formation energy is relative to double hcp La, ferromagnetic fcc Co (lower in r²SCAN than its usual form) and diamond Ge.", "Our list of phases has no other structure of this formula, so none was compared.", "r²SCAN puts the magnetic metals Cr, Fe and Co too low in energy beside many of their compounds, so one that has been made can seem unstable, most of all where that element is among its competing phases. In our tests, the formation energies of CoSb, Co₂P, Zr₂Co, HfCo₂, FeGe, FeSi and Cr₃Si lay about 0.1 to 0.2 eV per atom above measured ones, but those of Pt's alloys with Cr or Fe (CrPt₃, FePt, FePt₃ and Fe₃Pt) lay about as far below."], "values": {"formation_energy_eV_per_atom": -0.569, "energy_above_hull_meV_per_atom": 0, "cohesive_energy_eV_per_atom": 4.63, "band_gap_eV": 0.0, "states_at_fermi_level_per_eV_per_atom": 0.35, "unenhanced_sommerfeld_coefficient_mJ_per_K2_per_mol_of_atoms": 0.83, "density_g_per_cm3": 7.43, "volume_Å3_per_atom": 18.57, "magnetic_order": "none", "dimensions_of_bonding": 3, "is_polar": true, "nearest_neighbours_Å": {"Co–Ge": 2.29, "La–Ge": 3.14}, "neighbours": {"La": "12 Ge (4 at 3.14, 4 at 3.22 and 4 at 3.35 Å) and 5 Co (1 at 3.29 and 4 at 3.48 Å)", "Co": "5 Ge (1 at 2.29 and 4 at 2.35 Å) and 5 La (1 at 3.29 and 4 at 3.48 Å)", "Ge1": "1 Co at 2.29 Å, 4 Ge at 2.77 Å and 4 La at 3.14 Å", "Ge2": "2 Co at 2.35 Å (134° apart), 6 Ge (2 at 2.77 and 4 at 3.07 Å) and 4 La (2 at 3.22 and 2 at 3.35 Å)"}, "lowest_mixture_of_other_formulas": [{"formula": "LaCoGe2", "space_group": "Cmcm", "share_of_atoms": 0.8, "formation_energy_eV_per_atom": -0.655, "structure_is_from": "the Materials Project"}, {"formula": "Ge", "share_of_atoms": 0.2}], "energy_above_that_mixture_meV_per_atom": -45}, "measured": ["Measured at an unlisted temperature: a = 4.350 Å and c = 9.868 Å (Pecharsky et al., Physical Review B 47, 11839, 1993; COD 1527923). The relaxed volume is 0.5% smaller. In the measured cell, the relaxed fractional coordinates put every atom within 0.05 Å of its measured place.", "Measurements find no magnetic order (quoted by Smidman et al., arXiv:1309.7840, 2013).", "The measured Sommerfeld coefficient is 4.4 mJ/K² per mole of formula units (quoted by Kawai, thesis, 2008).", "Measured: Sommerfeld coefficient 0.88 mJ/(K²·mol of atoms).", "Measured: Sommerfeld coefficient 0.88 mJ/(K² mol of atoms).", "Measured: volume 18.67 Å³/atom (diffraction)."], "structure": {"cell": {"a": 4.342, "c": 9.855}, "sites": [["La", "2a", 0, 0, 0], ["Co", "2a", 0, 0, 0.334], ["Ge", "2a", 0, 0, 0.5668], ["Ge", "4b", 0, 0.5, 0.2415]], "relaxed_in": "r²SCAN", "before_relaxation": {"source": "a measured one from the Crystallography Open Database", "space_group": "I4mm", "cell": {"a": 4.35, "c": 9.868}, "sites": [["La", "2a", 0, 0, 0], ["Co", "2a", 0, 0, 0.3361], ["Ge", "2a", 0, 0, 0.5659], ["Ge", "4b", 0, 0.5, 0.2353]]}}, "notes_on_the_results": {"notes": ["The relaxed crystal is itself among the listed phases, one from the Materials Project, and the Materials Project or the COD lists a sample in its space group.", "No lower state came from starting with parallel or opposed spins."]}, "run_times": {"relaxation_and_ground_state": ["r²SCAN single point, 11 runs: from 6 s (5 atoms, 400 k-points, light settings) to 2.4 min (10 atoms, 216 k-points, spin-polarised, light settings) on 4 vCPUs, summing to 6.0 min.", "r²SCAN single point (10 atoms, 256 k-points, spin-polarised, light settings): 35 s on 16 vCPUs (Intel Xeon).", "r²SCAN relaxation (5 atoms, 400 k-points, 5 steps): 49 s on 4 vCPUs (Intel Xeon).", "r²SCAN single point with band energies (5 atoms, 512 k-points, bands at 210 k-points): 18 s on 4 vCPUs (AMD EPYC).", "Together these used 38 vCPU-minutes."]}}